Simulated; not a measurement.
{"formula": "AgInS2", "space_group": "I-42d", "property": "phonon-limited carrier mobility", "of": {"carriers": "electrons"}, "method": {"name": "Iterated Boltzmann equation with all phonons and electron–phonon matrix elements in PBEsol at the structure given, dipoles and quadrupoles included, on bands that our own script fitted to HSE06's, without spin–orbit coupling", "program": "ABINIT 10.8.3, and our DFT code for HSE06's bands", "known_error": "It leaves out defects, dopants and two-phonon scattering, and in our tests on ten mobilities it gave 0.7 to 3.2 times the measured value, and typically 1.7 times."}, "notes": ["The conductivity mass is the harmonic mean over three axes.", "Values without an axis are means over directions.", "The acoustic phonons' share is that of the resistivity's mean over directions, on the coarser mesh of wavevectors.", "The remaining notes are on the crystal's structure and ground state.", "r²SCAN puts Cu's and Ag's filled d levels too high, so such a compound's gap is typically 0.6 to 1.1 eV too narrow, and can close."], "caution": "Some of these results are doubtful; see the notes after them.", "structure": {"cell": {"a": 5.898, "c": 11.327}, "sites": [["Ag", "4a", 0, 0, 0], ["In", "4b", 0, 0, 0.5], ["S", "8d", 0.2619, 0.25, 0.125]], "relaxed_in": "r²SCAN", "starting_structure": "a measured one from the Crystallography Open Database"}, "values": {"drift_mobility_300K_cm2_per_V_s": 670, "drift_mobility_by_axis_300K_cm2_per_V_s": {"a": 640, "c": 710}, "weighted_mobility_300K_cm2_per_V_s": 45, "diffusion_coefficient_300K_cm2_per_s": 17, "momentum_relaxation_time_300K_fs": 67, "acoustic_branches_share_of_resistance_to_nearest_5_percent": 5, "conductivity_mass_300K_in_electron_masses": 0.18, "conductivity_mass_by_axis_300K_in_electron_masses": {"a": 0.18, "c": 0.17}, "density_of_states_mass_of_all_valleys_300K_in_electron_masses": 0.17, "effective_density_of_states_300K_1e19_per_cm3": 0.17, "modelled_seebeck_coefficient_at_1e18_per_cm3_300K_microvolt_per_K": -230, "modelled_highest_power_factor_300K_microwatt_per_cm_K2": 6.4, "electronic_permittivity": 6.3, "static_permittivity": 9.7, "highest_phonon_energy_meV": 43}, "ground_state": {"method": "r²SCAN", "program": "our DFT code", "energy_above_hull_meV_per_atom": 0, "magnetic_order": "none"}, "notes_on_the_results": {"notes": ["The electrons lie in one valley at Γ.", "The permittivities are PBEsol's, with its gap widened by 1.16 eV, as much as HSE06 widens it between PBEsol's edges. 1/ε∞ − 1/ε₀, together with the polar phonons' energy, sets how strongly those of long wavelength scatter. At shorter wavelengths the scattering keeps more of PBEsol's own screening.", "The Seebeck coefficient and the power factor are from a model with these carriers alone, in which the conductivity is a power of the energy, fitted to the Boltzmann equation's solution. The power factor is the highest within the doping that the model covers, at about 3 × 10¹⁸ per cm³. The model leaves out scattering by dopants, screening by their carriers, and phonon drag. In our tests on 19 samples of seven crystals, within the doping that it covers, it gave 0.3 to 1.4 times the measured Seebeck coefficients, and typically 0.8 times. It gave 1.2 to 6 times four measured power factors.", "With PBEsol's own bands (conductivity mass 0.09 mₑ) and electronic permittivity (8.1), the mobility would be about 3.7 times as high. With a third as many wavevectors for the carriers, the mobility is 6% higher. That is for the mean. The coarser mesh gives 680 in the basal plane and 760 along c.", "PBEsol's direct gap at the edge is only 0.30 eV, so it mixes the valence and conduction states too much, which tends to make the mobility too high."]}, "run_times": {"this_property": ["ABINIT, PBEsol search for band valleys with its ground state (8 atoms): 5.0 min on 32 vCPUs (AMD EPYC).", "ABINIT, PBEsol DFPT electron–phonon coupling with its ground state and iterative Boltzmann mobilities (8 atoms, 3×3×3 q-mesh, k-meshes up to 68×68×68 near the band edge): 2.0 h on 60 vCPUs (Intel Xeon)."]}}